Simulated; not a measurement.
{"formula": "HgCl", "space_group": "I4/mmm", "property": "a first look at the phonon spectrum and its stability", "method": {"name": "harmonic phonons in a learned potential, starting from the crystal as relaxed in r²SCAN+rVV10", "program": "the learned potential PET-OMAD", "settings": {"potential": "PET-OMAD"}, "run_in": "PET-OMAD", "by_quantity": ["highest phonon at Γ without LO–TO splitting: PET-OMAD, harmonic, on a structure that the potential relaxed and DFT didn't"], "in_general": "The potential, and not DFT, relaxes the crystal. Force constants come from moving each atom in a supercell. A potential has no electric fields or spins, so the LO–TO splitting is missing. In PET-MAD, 14 of 217 non-magnetic crystals known at room temperature have imaginary modes, and nine in ten of the stable ones' entropies lie within 8% of measured ones (CRC Handbook; Robie and Hemingway, 1995). The potential gives the forces, and no DFT is run. Our own scripts relax the crystal, and find the force constants and frequencies at the calculated wavevectors. phonopy interpolates, and the scripts sum over its modes.", "caveats": ["The potential has no electric fields, so a polar insulator's LO–TO splitting is missing, and the top of its spectrum may be too low. PET-OMAD learned no dispersion forces, so the low modes that move whole layers, chains or molecules are unsure."]}, "notes": ["Harmonic phonons in the learned potential PET-OMAD, which learned PBEsol, from moving each atom in a supercell at least 17 Å across. The potential itself relaxed the crystal, to 26.90 Å³ per atom, and every value here is for that structure, which DFT didn't relax. The potential has no electric fields, so a polar insulator's LO–TO splitting is missing, and the top of its spectrum may be too low. PET-OMAD learned no dispersion forces, so the low modes that move whole layers, chains or molecules are unsure.", "Dispersion: every mode's frequency in cm⁻¹ along three lines from Γ, in the reciprocal axes of the conventional cell, up to the wave that doubles the primitive cell. A point with * is interpolated."], "caution": "Some of these results are doubtful; see the notes after them.", "values": {"has_no_imaginary_phonon_by_a_learned_potential": false, "lowest_optical_phonon_at_Γ_(negative_if_imaginary)_by_a_learned_potential_in_cm⁻¹": 35, "highest_phonon_at_Γ_without_the_LO_shift_by_a_learned_potential_in_cm⁻¹": 268, "lowest_phonon_among_the_waves_that_double_the_cell_(negative_if_imaginary)_by_a_learned_potential_in_cm⁻¹": -8, "most_imaginary_phonon_(negative_or_0_if_there_is_none)_by_a_learned_potential_in_cm⁻¹": -8, "top_of_the_phonon_spectrum_by_a_learned_potential_in_cm⁻¹": 291, "mean_phonon_frequency_by_a_learned_potential_in_cm⁻¹": null, "ratio_of_the_lowest_phonon_gap's_upper_edge_to_its_lower_(1_if_there_is_no_gap)_by_a_learned_potential": null, "zero-point_energy_by_a_learned_potential_in_meV_per_atom": null, "vibrational_entropy_at_298_K_by_a_learned_potential_in_J/(K·mol_of_atoms)": null, "harmonic_heat_capacity_at_298_K_by_a_learned_potential_in_J/(K·mol_of_atoms)": null}, "structure": {"cell": {"a": 4.411, "c": 11.014}, "sites": [["Hg", "4e", 0, 0, 0.1161], ["Cl", "4e", 0, 0, 0.3389]], "relaxed_in": "r²SCAN+rVV10", "starting_structure": "a measured one from the Crystallography Open Database"}, "notes_on_the_results": {"notes": ["Stability: there are imaginary modes at 1 of the 15 wavevectors that were calculated. The lowest mode is 8i cm⁻¹ at q = (1/2, 1/2, 0). It has 75% of its kinetic energy on Hg and 25% on Cl, and moves the atoms mostly perpendicular to c. Cl moves furthest. So in this potential the crystal would distort at 0 K. A potential can invent such a mode, and only DFT can settle it. Here q is in the reciprocal axes of the conventional cell.", "At Γ the optical modes are at 35 (×2), 61 (×2), 128 (×2), 156, 234 and 268 cm⁻¹. The whole spectrum's top is 291 cm⁻¹.", "On the zone's boundary, where a wave doubles the cell, the lowest mode at each point is 8i cm⁻¹ at q = (1/2, 1/2, 0), 25 cm⁻¹ at q = (1/2, 0, 1/2) and 27 cm⁻¹ at q = (0, 0, 1).", "The following don't count as values, since they need every mode to be real. With every imaginary mode taken as a real one of the same size, the sums over the zone give a mean frequency of 104 cm⁻¹, a zero-point energy of 19.4 meV per atom, and at 298 K an entropy of 50.7 and a heat capacity of 24.1 J/(K·mol of atoms). The lowest gap in the spectrum runs from 137 to 149 cm⁻¹.", "Along (ζ, 0, 0), ζ = 0: 0 (×3), 35 (×2), 61 (×2), 128 (×2), 156, 234, 268; ζ = 1/4: 19, 19, 26, 37, 42, 80, 116, 124, 124, 155, 236, 268; ζ = 1/2: 25, 34, 38, 40, 48, 107, 109, 112, 116, 154, 242, 273; ζ = 3/4: 27, 35, 37, 38, 50, 80, 87, 116, 118, 151, 249, 282; ζ = 1: 27 (×2), 34 (×2), 57, 59 (×2), 120 (×2), 149, 253, 291.", "Along (ζ, ζ, 0), ζ = 0: as above; ζ = 1/8*: 3, 14, 23, 36, 39, 65, 100, 123, 130, 156, 235, 268; ζ = 1/4: 3, 25, 36, 36, 44, 57, 105, 122, 133, 155, 238, 269; ζ = 3/8*: 5i, 32, 34, 36, 43, 51, 74, 124, 136, 153, 241, 272; ζ = 1/2: 8i, 29, 36, 36, 39, 50, 52, 127, 137, 151, 243, 273.", "Along (0, 0, ζ), ζ = 0: as above; ζ = 1/4*: 8 (×2), 28, 36 (×2), 60 (×2), 127 (×2), 151, 251, 266; ζ = 1/2: 16 (×2), 36 (×2), 42, 60 (×2), 124 (×2), 151, 260, 277; ζ = 3/4*: 23 (×2), 36 (×2), 50, 59 (×2), 122 (×2), 151, 254, 289; ζ = 1: 27 (×2), 34 (×2), 57, 59 (×2), 120 (×2), 149, 253, 291."], "on_the_method": {"caveats": ["Stability: there are imaginary modes at 1 of the 15 wavevectors that were calculated.", "The following don't count as values, since they need every mode to be real. With every imaginary mode taken as a real one of the same size, the sums over the zone give a mean frequency of 104 cm⁻¹, a zero-point energy of 19.4 meV per atom, and at 298 K an entropy of 50.7 and a heat capacity of 24.1 J/(K·mol of atoms)."]}}, "run_times": {"this_calculation": ["The learned potential PET-OMAD, relaxation, and finite-displacement phonons in a supercell (256 atoms, 24 displacements): 26 s on 4 vCPUs (AMD EPYC).", "phonopy, phonon spectrum and thermal properties from given force constants (4 atoms): 2 s on 4 vCPUs (AMD EPYC).", "phonopy, phonon dispersion from given force constants (4 atoms): 2 s on 4 vCPUs (AMD EPYC).", "Together these used 2.0 vCPU-minutes."]}}